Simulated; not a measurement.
{"formula": "SrRu2O6", "space_group": "P-31m", "property": "dielectric response", "method": {"name": "PBEsol+U (U = 3.5 eV on Ru) perturbation theory, at 0 K, in its magnetic order", "program": "dft", "known_error": "In our tests of PBEsol on magnetic insulators, nearly all with a U, the electronic permittivity was typically 17% above the measured one (17 crystals, whose mean errors ran from 5 to 40%), and the static one typically 15% off, mostly too high, and at worst by about 43% (19, many measured at room temperature), but no tested crystal had a moment on a 4d or 5d metal."}, "notes": ["The indices and the reflectance, at normal incidence, hold well below the gap and above the vibrations, and the polarisability is by Clausius and Mossotti's relation. A single permittivity is a mean over directions, and the single index and the reflectance follow from the mean electronic permittivity. The principal indices are listed lowest first, and the birefringence is their spread.", "Tensors have x along a and y in the plane of a and b, and a Born tensor is that of the atom at its site's listed position, with a row for each direction of the field.", "The listed frequencies are harmonic, at Γ and transverse, with each degenerate set given once. Stability away from Γ wasn't calculated.", "The remaining notes are on the crystal's structure and ground state.", "r²SCAN can choose the wrong magnetic order, or give one to a crystal that really has none."], "caution": "Some of these results are doubtful; see the notes after them.", "values": {"static_permittivity": 18.8, "electronic_permittivity": 8.13, "ionic_permittivity": 10.7, "refractive_index": 2.85, "principal_refractive_indices": [2.017, 3.188, 3.188], "birefringence": 1.171, "reflectance_below_the_gap": 0.231, "electronic_polarisability_Å3_per_formula_unit": 20.6, "static_permittivity_tensor": [[23.1, 0, 0], [0, 23.1, 0], [0, 0, 10.3]], "electronic_permittivity_tensor": [[10.2, 0, 0], [0, 10.2, 0], [0, 0, 4.07]], "born_charges_e": [{"site": "Sr", "mean": 2.92, "tensor": [[2.54, 0, 0], [0, 2.54, 0], [0, 0, 3.68]]}, {"site": "Ru", "mean": 5.86, "tensor": [[7.53, 0, 0], [0, 7.53, 0], [0, 0, 2.52]]}, {"site": "O", "mean": -2.44, "tensor": [[-1.4, 0, -0.49], [0, -4.46, 0], [-0.61, 0, -1.45]]}], "infrared_active_frequencies_cm-1": [124, 126, 243, 300, 484, 508, 548], "permittivity_that_each_adds": [1.75, 1.55, 0.07, 1.39, 5.45, 0.01, 0.45], "other_optical_frequencies_cm-1": [175, 216, 319, 324, 488, 550, 579, 638, 651], "highest_polar_longitudinal_frequency_cm-1": 660}, "measured": ["Measured: highest zone-centre phonon 632.5 cm⁻¹ (layered hexagonal, Ru honeycomb, powder, 300 K, polarized Raman)."], "structure": {"cell": {"a": 5.216, "c": 5.254}, "sites": [["Sr", "1a", 0, 0, 0], ["Ru", "2d", "1/3", "2/3", 0.5], ["O", "6k", 0.379, 0, 0.2998]], "relaxed_in": "r²SCAN", "starting_structure": "a calculated one from the Materials Project"}, "ground_state": {"method": "r²SCAN", "program": "dft", "energy_above_hull_meV_per_atom": 0, "magnetic_order": "antiferromagnetic"}, "notes_on_the_results": {"notes": ["Perturbation theory here doesn't take r²SCAN with spin, so the crystal was relaxed again in PBEsol+U, with a U of 3.5 eV on Ru. These results are for that crystal, and the structure that is given is the one from which it began. The new cell is 1.1% smaller, and its gap on the k-mesh is 1.27 eV.", "Of the 10.7 that the ions add to the mean permittivity, 5.45 comes from the vibration at 484 cm⁻¹ (kinetic energy 81% O and 19% Ru), 1.75 from that at 124 cm⁻¹ (77% Sr and 15% Ru) and 1.55 from that at 126 cm⁻¹ (63% Sr and 30% O). The polar vibrations' mean frequency, weighted by what each adds and taken over inverse squares, is 206 cm⁻¹.", "The lowest optical vibration's kinetic energy is 77% Sr and 15% Ru, and the highest one's 100% O.", "With so narrow a gap the electronic permittivity can be far off.", "The structure's symmetry forbids piezoelectricity.", "The remaining notes are on the crystal's structure and ground state.", "Without a U, the gap in r²SCAN of a compound with moments on an open d shell can be several times too narrow.", "The ground state leaves out spin–orbit coupling, which is strong on Ru, and can change or remove the moments, and with them the order and any gap."]}, "run_times": {"this_property": ["PBEsol+U single point, 2 runs (18 atoms, spin-polarised): 14 s (196 k-points) and 15 s (48 k-points) on 4 vCPUs (AMD EPYC).", "PBEsol+U relaxation (18 atoms, 48 k-points, spin-polarised, 4 steps): 24 s on 4 vCPUs (AMD EPYC).", "PBEsol+U single point with band energies, 3 runs (18 atoms, 196 k-points, spin-polarised): from 7 s (bands at 36 k-points) to 22 s (bands at 16 k-points) on 16 vCPUs, summing to 39 s.", "PBEsol+U DFPT Γ-point phonons, permittivity and Born charges with their ground state (18 atoms, 108 k-points, 144-point k-mesh for the field's response in a reduced basis, spin-polarised): 9.7 min on 16 vCPUs (AMD EPYC).", "Together these used 2.8 vCPU-hours."]}}